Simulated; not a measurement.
{"formula": "BaAg2O2", "space_group": "I4_1/amd", "property": "point defect", "of": {"defect": "La on Ba's site"}, "method": {"name": "DD-RSH-CAM supercell at one k-point, with the atoms held where r²SCAN left them after a search in PBEsol, and corrected for its size", "program": "VASP 6.6.1, with our DFT code for the band gap and the permittivities, and pydefect 0.10.1 for the correction", "known_error": "Seventeen donors' levels were 0.19 eV from measured ones on average, but the six deeper than 0.1 eV were 0.4 off and the worst 1.7."}, "notes": ["Charges from +1 to −1 were calculated, in a supercell of 50 atoms whose images lie 10.7 Å apart. There, at one mean-value k-point, away from Γ, VASP relaxed twelve defect structures with PBEsol, and then, with r²SCAN, the best at each charge that the defect held. A relaxation stops, often at its first step in the second functional, once it is predicted to gain under 4 meV more in the first or 8 meV in the second, and that gain is counted. One that runs out of steps may have up to 50 meV left. The size correction (after Kumagai and Oba) uses a static permittivity of 10.4 to 19.9 by axis.", "Where La has a partly filled d or f shell, its levels are less sure, since its structures and spins come from semilocal functionals, and a hybrid too can misplace such a shell.", "This La has its usual valence at a charge of +1, so at −1 the last electrons may be trapped on the host's atoms beside it. Only the nearest neighbours are listed, so longer bonds may be left out.", "In our tests on nine oxides of Zn, Cd or main-group metals, DD-RSH-CAM's gap was always wider than the measured one, by 0.7 eV on average. So this gap may be too wide, and levels may lie nearer one edge or both than is given.", "The remaining notes are on the crystal's structure and ground state.", "r²SCAN puts Cu's and Ag's filled d levels too high, so such a compound's gap is typically 0.8 to 1.5 eV too narrow, and can close."], "caution": "Some of these results are doubtful; see the notes after them.", "values": {"host_band_gap_eV": 3.76, "stable_charges": null, "transition_levels": [{"charges": "+1/-1", "above_valence_band_eV": null, "below_conduction_band_eV": null}]}, "structure": {"origin_choice": 2, "cell": {"a": 5.856, "c": 10.813}, "sites": [["Ag", "8c", 0, 0, 0], ["Ba", "4b", 0, 0.25, 0.375], ["O", "8e", 0, 0.25, 0.1363]], "relaxed_in": "r²SCAN", "starting_structure": "a calculated one from the Materials Project"}, "ground_state": {"method": "r²SCAN", "program": "our DFT code", "energy_above_hull_meV_per_atom": 17, "magnetic_order": "none"}, "notes_on_the_results": {"notes": ["VASP then ran DD-RSH-CAM on two of the defect's structures and on the perfect cell, with the atoms held. Those are the states that were stable in r²SCAN or might become so, with any other spin that lay lowest in PBEsol but that neither of the two could hold, and the hybrid hasn't tested any other charge. The valence-band top is the perfect cell's highest level, moved by r²SCAN's step from its k-point to the true top, and the gap of 3.8 eV is DD-RSH-CAM's by our DFT code. DD-RSH-CAM's share of exact exchange falls from 100% at short range to 18% at long range, which is the inverse of the crystal's electronic permittivity, and is half way between at 0.4 Å.", "The study in r²SCAN has these doubts. At a charge of −1, but for the move of the conduction-band bottom to HSE06's, electrons are bound hardly more deeply than in the perfect crystal, if at all, and may lie on the host. So that charge isn't counted. Whether a charge more negative than +1 is stable isn't known, since that turns on an energy that this method can't give. The hybrid ran only on its structures, so a level beside a charge of −1 isn't settled here either.", "As the Fermi level rises through the gap, the defect's charge seems to go from +1 to −1. (+1/−1) isn't settled, and came out 3.44 eV above the valence-band top and 0.32 eV below the conduction-band bottom. It takes more than one electron at once (negative U), and there the charge 0 lies 0.28 eV higher by a hydrogen-like estimate.", "Counting from the valence-band top, the study from r²SCAN's energies, in HSE06's gap of 3.1 eV, has (+1/−1) at 2.89 eV. That puts (+1/−1) 0.17 eV below HSE06's conduction-band bottom. Not all of that study's levels are settled.", "At a charge of +1, it has 6 O at 2.40 to 2.55 Å, where Ba had 6 O at 2.58 to 2.93 Å. At a charge of −1, it has 6 O at 2.16 to 2.98 Å, where Ba had 6 O at 2.58 to 2.93 Å, and one O atom has moved 1.0 Å towards the defect's site."]}, "run_times": {"this_property": ["Our DFT code, r²SCAN DFPT permittivity and Born charges with their ground state (10 atoms, 75 k-points, further k-points of its own for the field's response): 62 s on 4 vCPUs (Intel Xeon Platinum 8488C).", "Our DFT code, RPA@r²SCAN dielectric matrix at one q-point with its ground state (10 atoms, 4 k-points, 773 empty bands, 150 eV screening cutoff): 10 s on 16 vCPUs (AMD EPYC).", "Our DFT code, DD-RSH-CAM single point (10 atoms, 75 k-points): 26 s on 16 vCPUs (AMD EPYC).", "Our DFT code, r²SCAN single point (10 atoms, 75 k-points): 5 s on 4 vCPUs (Intel Xeon Platinum 8488C).", "Our DFT code, HSE06 single point (10 atoms, 75 k-points): 20 s on 16 vCPUs (AMD EPYC).", "Our DFT code, r²SCAN single point with band energies (10 atoms, 5×5×5 k-mesh, bands at 4 k-points): 8 s on 4 vCPUs (AMD EPYC).", "Our DFT code, r²SCAN DFPT Γ-point phonons, permittivity and Born charges with their ground state (10 atoms, 75 k-points, further k-points of its own for the field's response): 18 s on 16 vCPUs (AMD EPYC).", "pydefect, finite-size charge corrections, 13 runs: 2 to 3 s each on 4 vCPUs, summing to 37 s.", "Its runs, timed or not, include those on the perfect crystal, and the semilocal search for the defect's structures."]}}